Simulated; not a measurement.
{"formula": "SrOsF6", "space_group": "P-1", "property": "effective masses", "method": {"name": "r²SCAN without spin–orbit coupling or phonons, as the bare bands' conductivity masses, averaged over each edge's carriers at 300 K", "program": "The DFT code and BoltzTraP2 26.3.1"}, "notes": ["A carrier's mass is the harmonic mean over directions.", "The distance to the next band is the least at one k-point, among the states within 0.1 eV of the edge.", "Spin–orbit coupling on its heavy atoms can change the masses markedly.", "The moments are held in their order, which a real crystal may have lost at 300 K. Another order, even of nearly the same energy, can halve or double a heavy mass.", "Values are capped at 50 mₑ. A heavier mass is only rough, and the interpolation's noise can make it far too light.", "The remaining notes are on the crystal's structure and ground state.", "The magnetic orders were compared without spin–orbit coupling, which is strong on Os, and can change which is lowest.", "r²SCAN can choose the wrong magnetic order, or give one to a crystal that really has none."], "caution": "Some of these results are doubtful; see the notes after them.", "values": {"electron_mass_mₑ": "over 50", "electron_masses_by_direction_mₑ": {"at 20° from [110]": 46, "at 14° from [10−1]": "over 50", "at 12° from [1−11]": "over 50"}, "electron_density_of_states_mass_mₑ": 24, "effective_density_of_conduction_states_at_300_K_per_cm3": 2.9e+21, "distance_to_the_next_conduction_band_of_its_spin_eV": 0.06, "hole_mass_mₑ": "over 50", "hole_masses_by_direction_mₑ": {"along [101]": "over 50", "at 22° from [1−1−1]": "over 50", "at 10° from [11−1]": "over 50"}, "hole_density_of_states_mass_mₑ": 35, "effective_density_of_valence_states_at_300_K_per_cm3": 5.2e+21, "distance_to_the_next_valence_band_of_its_spin_eV": 0.62}, "structure": {"cell": {"a": 4.629, "b": 4.658, "c": 4.949, "alpha": 96.63, "beta": 97.39, "gamma": 98.04}, "sites": [["Sr", "1a", 0, 0, 0], ["Os", "1h", 0.5, 0.5, 0.5], ["F", "2i", 0.1579, 0.2622, 0.5744], ["F", "2i", 0.2529, 0.5534, 0.16], ["F", "2i", 0.4449, 0.8445, 0.7488]], "relaxed_in": "r²SCAN", "starting_structure": "a calculated one, made by putting other elements into a structure from the Materials Project or the Crystallography Open Database and relaxing it with the learned potential PET-OMat"}, "ground_state": {"method": "r²SCAN", "program": "dft", "energy_above_hull_meV_per_atom": 0, "magnetic_order": "antiferromagnetic", "kind_of_order_is_decided_in_this_method": false}, "notes_on_the_results": {"notes": ["Electrons: 46.2 mₑ at 20° from [110], 84 at 14° from [10−1] and 270 at 12° from [1−11], with a harmonic mean of 80. Their density-of-states mass, with all bands and valleys, is 23.7 mₑ. At the edge's own wavevector, the next band of its spin lies 0.13 eV higher. Among the states within 0.1 eV of the edge, that vertical distance falls to about 0.06 eV.", "Holes: 63 mₑ along [101], 100 at 22° from [1−1−1] and 1600 at 10° from [11−1], with a harmonic mean of 120. Their density-of-states mass, with all bands and valleys, is 34.8 mₑ. At the edge's own wavevector, the next band of its spin lies 0.62 eV lower. Among the states within 0.1 eV of the edge, that vertical distance is no smaller.", "The gap of these bands, 0.85 eV, is well under HSE06's, 2.42, so their edges may be other states than the real ones, or have other shapes.", "The magnetic cell is twice as large as the crystal's primitive cell. That folds the bands, so the next band can be the same one, brought from another wavevector.", "The remaining notes are on the crystal's structure and ground state.", "The crystal's relaxation began in space group R-3 with 8 atoms in the primitive cell, and didn't keep that symmetry.", "The magnetic order is undecided, since the lowest states are too close to rank with confidence.", "The gap depends on the order: in r²SCAN and on the same k-points, another state, with a net moment of 2.0 μB per formula unit, has a gap that is 0.17 eV narrower.", "Without a U, the gap in r²SCAN of a compound with moments on an open d shell can be several times too narrow.", "By the formula's charges, its Os has four 5d electrons, and in an octahedron spin–orbit coupling usually leaves such an ion with no moment (J = 0). So the real crystal may well have no moments on Os, and no order of them. In our tests K₂OsBr₆ and Ba₂YIrO₆ kept their moments even with the coupling, though both are really non-magnetic (Warzanowski et al., doi:10.1103/PhysRevB.108.125120, 2023; and Hammerath et al., arXiv:1707.06027, 2017)."], "on_the_method": {"known_error": "We have no test on magnets or on bands as narrow as its electrons' and holes', whose masses depend strongly on the functional, and whose real carriers often hop as small polarons."}}, "run_times": {"this_property": ["r²SCAN single point with band energies, 5 runs (16 atoms, 210 k-points, spin-polarised): from 18 s (bands at 40 k-points) to 55 s (bands at 127 k-points) on 16 vCPUs (Intel Xeon), summing to 3.0 min.", "BoltzTraP2, band interpolation and Boltzmann transport (16 atoms, 6 bands, 127 irreducible k-points): 4 s on 4 vCPUs (AMD EPYC).", "Together these used 49 vCPU-minutes."]}}